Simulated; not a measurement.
{"property": "core-level binding energies and their shifts (XPS)", "surface": "bare α-Al₂O₃(0001)", "species": "SiH2I2 (diiodosilane), adsorbed whole. Its Si is bonded to 1 O of the surface; 1 of its H is bonded to 1 Al of the surface; 1 of its I is bonded to 1 Al of the surface.", "structure_from": "r²SCAN+rVV10 in our DFT code relaxed it, after a search with a learned potential. It's the lowest structure found in which the adsorbate stays whole, but the search also met a lower product of a reaction. In that functional it lies at -1.43 eV from the clean slab and the free adsorbate.", "series": ["Core levels after adsorption of the disubstituted silanes, SiH2X2, on bare α-Al₂O₃(0001), changing the group X", "Core levels after adsorption of SiH2I2 on bare oxides, changing the oxide", "Core levels after adsorption of SiH2I2 on α-Al₂O₃(0001), changing how the surface is ended"], "slab": "The slab was cut from the bulk crystal, with 4 Al–O₃–Al layers, of which the lowest is held. Its back is bare and relaxed. Here its cell has 56 Al, 84 O, Si, 2 H and 2 I in all, on 1.37 nm², which makes 0.73 of the added species per nm².", "definition": "A binding energy is the energy that takes one electron out of that atom's core shell, with the other electrons relaxed and the nuclei held, as in the main line of an X-ray photoelectron spectrum (XPS). It counts from the clean face's vacuum level, with the substrate's own lines held where they are on the clean face, as spectra are aligned in practice. A measured spectrum counts from the sample's Fermi level, and so lies several eV lower, so it's the distances between the lines here, the substrate's included, that compare with one. A shift is this line less the other, so that a positive one is a higher binding energy. Its initial-state part is the change in the depth of the shell's Kohn–Sham level without a hole, and its final-state part is the rest, which is negative where the hole is better screened. Satellites, multiplets and vibrations are left out.", "method": "Plane-wave PAW DFT in VASP 6.6.1, in r²SCAN, HSE06 and PBEsol, all on that one structure, with a cutoff of 450 eV, real-space projectors, Gaussian smearing of 0.05 eV, the Γ point, and the Coulomb kernel cut off across the vacuum. The PAW files are Al_GW, O, Si_GW, H and I. Each energy is the difference of two self-consistent total energies, with and without the hole (ΔSCF). The hole is spherical and has no spin, and the rest of the core is frozen. The runs have no spin. The electron leaves the slab. Our own classical correction turns the thin slab, with a hole in every cell, into a thick solid with one hole. It treats the hole as a charge in a layered dielectric (after Komsa and Pasquarello, Phys. Rev. Lett. 110, 095505, 2013), whose permittivity is the slab's own answer to a field in r²SCAN. With a hole the bands' fillings are held, with few or no empty bands, so VASP's warnings of too few bands and of their order are expected. The energy is minimised until a step gains under 3 meV, or for at most 16 steps (twice, if those still gain over 30), in PBEsol from the ground state's orbitals, and then in each other functional from the last one's. That aims at the state which grows out of the ground state, though where the hole pulls an empty level down, electrons can drift into it. Charges are Bader's, from critic2, and count the hole's own. They're only a rough guide to a shift, since a hole makes its atom's basin swell, and the border between two atoms of one element moves easily. So a species' gain of Bader electrons overstates what the hole draws from the slab, most of all where its atom is bonded to the surface. A bond here is a distance within about 0.4 Å of the sum of two covalent radii.", "scale": "The calculation gives only differences, so each functional is made to match one measured line of each element, which no shift depends on: Si 2p3/2 at 107.1 eV in SiH4 gas (our estimate from the 107.3 eV that Ozaki et al., 2016 give for Si 2p, which we take for the doublet's centre); I 3d5/2 at 627.56 eV in HI gas (as given by Beach, 1985); O 1s at 539.9 eV in H2O gas (as given by Ozaki et al., 2016); Al 2p3/2 at 72.7 eV from the Fermi level in aluminium (as given by Preobrajenski et al., 2021), with HSE06 made to match r²SCAN on AlCl3 gas instead. ", "known_errors": "Our lab check was on OH, water and small molecules on oxides, half of them on TiO₂. r²SCAN missed 14 measured shifts between two lines of one element in one sample by 0.30 eV on average, or 11% of their mean size (HSE06 by 0.31 eV and PBEsol by 0.29 eV), and by 1.1 at most, and had the right sign in 14 of the 14 of 0.2 eV or more. It missed 4 distances between lines of unlike elements by 0.34 eV on average, or 0.16% (HSE06 by 0.26 eV and PBEsol by 0.53 eV), and by 0.5 at most. That met our own marks. It had no case like this one, with such a species on this sort of substrate, so these values' errors may be larger. The scale of Al is set in a metallic crystal, and carries over to other materials less well. On such scales r²SCAN's binding energies of gases were off from measurements by -0.1 to +0.1 eV for Sn, -1.2 to -0.3 eV for Ti, -1.1 to -0.3 eV for Cr, +0.3 to +0.4 eV for Fe and +0.2 to +0.9 eV for Co (at most 0.3%), and no other element was tested. A distance between such a line and another element's has that error too, and shifts between like compounds should be surer. On the molecules by which we chose the PAW files, r²SCAN's shifts differed on average from those of all-electron PySCF, whose whole core relaxes, by 0.18 eV for Si (7%; 6 molecules; 0.11 eV in the final-state part alone), 0.05 eV for I (1%; 3 molecules; 0.32 eV in the final-state part alone), 0.03 eV for O (2%; 8 molecules; 0.05 eV in the final-state part alone) and 0.15 eV for Al (6%; 6 molecules; 0.09 eV in the final-state part alone). In tests on a few insulators and semiconductors, a line moved by 0.03 eV on average and 0.16 at most with the holes twice as far apart, at the same coverage (21 holes, in PBEsol); by 0.03 eV on average and 0.10 at most with a thicker slab (9 holes, in PBEsol); by 0.01 eV on average and 0.08 at most with a finer k-mesh (15 holes, in PBEsol); by 0.03 eV on average and 0.13 at most with a cutoff of 600 eV and exact projectors (9 holes, in r²SCAN). Between our thin slabs of one compound, the distance of the substrate's own lines from each other varies by up to about 0.4 eV (0.7 in SrTiO₃). No shift of a surface species from a free molecule was checked against measurements, and such a one also has the error of the face's vacuum level. The lines are for this coverage, and include the field of the species in the other cells. In three PBEsol tests outside metals, a quarter of the coverage moved a line by 0.14 to 0.37 eV, or 14 to 27% of the species' change to the vacuum level. A line also depends on its structure: bonds 0.02 Å shorter moved one molecule's Hf 4f by 0.22 eV.", "substrate": {"about": "Its own lines are of a hole on one atom near the clean slab's middle, which is only 3 Å under its outermost atoms, moved by their initial-state shifts to the mean of that element's atoms there.", "binding_energy_eV": {"Al 2p3/2": {"r²SCAN": 78.69, "HSE06": 78.57, "PBEsol": 78.47}, "O 1s": {"r²SCAN": 535.34, "HSE06": 535.24, "PBEsol": 535.46}}, "electronic_permittivity_in_the_slab's_middle_in_r²SCAN": 3.2, "change_of_the_vacuum_level_from_the_clean_face's_in_r²SCAN_eV": 0.16}, "lines": [{"line": "Si 2p3/2", "atom": "Si1", "which_is": "Si in SiH2I2, bonded to 2 H and 2 I, and to O of the surface", "atoms_like_it_with_itself": 1, "bond_lengths_ang": {"H": [1.54, 1.64], "I": [2.48, 2.62], "surface O": [1.69]}, "height_over_the_clean_face's_outermost_heavy_atom_ang": 1.8, "binding_energy_eV": {"r²SCAN": 107.83, "HSE06": 107.96, "PBEsol": 107.66}, "shifts": [{"from": "free SiH2I2's Si bonded to 2 H and 2 I", "eV": {"r²SCAN": -0.19, "HSE06": -0.11, "PBEsol": -0.31}, "initial-state_part_in_r²SCAN_eV": 1.0, "final-state_part_in_r²SCAN_eV": -1.19}], "in_r²SCAN": {"bader_charge_without_and_with_the_hole_e": [2.5, 1.52], "species'_gain_of_bader_electrons_with_the_hole": 0.34, "correction_for_the_hole's_images_already_included_eV": 2.47}}, {"line": "I 3d5/2", "atom": "I2", "which_is": "I in SiH2I2, bonded to Si, and to Al of the surface", "atoms_like_it_with_itself": 1, "bond_lengths_ang": {"Si": [2.62], "surface Al": [2.9]}, "height_over_the_clean_face's_outermost_heavy_atom_ang": 2.8, "binding_energy_eV": {"r²SCAN": 625.59, "HSE06": 625.61, "PBEsol": 625.57}, "shifts": [{"from": "free SiH2I2's I bonded to Si", "eV": {"r²SCAN": -1.05, "HSE06": -1.04, "PBEsol": -1.08}, "initial-state_part_in_r²SCAN_eV": 0.18, "final-state_part_in_r²SCAN_eV": -1.23}], "in_r²SCAN": {"bader_charge_without_and_with_the_hole_e": [-0.52, 0.1], "species'_gain_of_bader_electrons_with_the_hole": 0.2, "correction_for_the_hole's_images_already_included_eV": 2.51}}, {"line": "I 3d5/2", "atom": "I3", "which_is": "I in SiH2I2, bonded to Si", "atoms_like_it_with_itself": 1, "bond_lengths_ang": {"Si": [2.48]}, "height_over_the_clean_face's_outermost_heavy_atom_ang": 3.4, "binding_energy_eV": {"r²SCAN": 625.27, "HSE06": 625.29, "PBEsol": 625.26}, "shifts": [{"from": "free SiH2I2's I bonded to Si", "eV": {"r²SCAN": -1.36, "HSE06": -1.35, "PBEsol": -1.39}, "initial-state_part_in_r²SCAN_eV": -0.33, "final-state_part_in_r²SCAN_eV": -1.03}], "in_r²SCAN": {"bader_charge_without_and_with_the_hole_e": [-0.53, 0.13], "species'_gain_of_bader_electrons_with_the_hole": 0.17, "correction_for_the_hole's_images_already_included_eV": 2.58}}, {"line": "O 1s", "atom": "O4", "which_is": "surface O bonded to 2 Al, and to Si of the species", "atoms_like_it_with_itself": 1, "bond_lengths_ang": {"Al": [1.82, 1.95], "species Si": [1.69]}, "height_over_the_clean_face's_outermost_heavy_atom_ang": 0.2, "binding_energy_eV": {"r²SCAN": 537.28, "HSE06": 537.2, "PBEsol": 537.3}, "shifts": [{"from": "the substrate's own line", "eV": {"r²SCAN": 1.95, "HSE06": 1.96, "PBEsol": 1.84}, "initial-state_part_in_r²SCAN_eV": 1.97, "final-state_part_in_r²SCAN_eV": -0.02}], "in_r²SCAN": {"bader_charge_without_and_with_the_hole_e": [-1.66, -0.98], "correction_for_the_hole's_images_already_included_eV": 2.33}}, {"line": "Al 2p3/2", "atom": "Al5", "which_is": "surface Al bonded to 3 O, and to I of the species", "atoms_like_it_with_itself": 1, "bond_lengths_ang": {"O": [1.71, 1.72, 1.72], "species I": [2.9]}, "height_over_the_clean_face's_outermost_heavy_atom_ang": 0.3, "binding_energy_eV": {"r²SCAN": 78.83, "HSE06": 78.81, "PBEsol": 78.69}, "shifts": [{"from": "the substrate's own line", "eV": {"r²SCAN": 0.14, "HSE06": 0.23, "PBEsol": 0.21}, "initial-state_part_in_r²SCAN_eV": 0.03, "final-state_part_in_r²SCAN_eV": 0.11}], "in_r²SCAN": {"bader_charge_without_and_with_the_hole_e": [2.44, 2.7], "correction_for_the_hole's_images_already_included_eV": 2.3}}, {"line": "Al 2p3/2", "atom": "Al6", "which_is": "surface Al bonded to 3 O and H", "atoms_like_it_with_itself": 1, "bond_lengths_ang": {"O": [1.69, 1.69, 1.82], "H": [1.78]}, "height_over_the_clean_face's_outermost_heavy_atom_ang": 0.4, "binding_energy_eV": {"r²SCAN": 79.17, "HSE06": 79.13, "PBEsol": 79.0}, "shifts": [{"from": "the substrate's own line", "eV": {"r²SCAN": 0.48, "HSE06": 0.56, "PBEsol": 0.52}, "initial-state_part_in_r²SCAN_eV": 0.41, "final-state_part_in_r²SCAN_eV": 0.07}], "in_r²SCAN": {"bader_charge_without_and_with_the_hole_e": [2.44, 2.79], "correction_for_the_hole's_images_already_included_eV": 2.32}}], "agreement_of_the_functionals": {"shifts_whose_sign_they_agree_on": 6, "shifts_whose_sign_they_disagree_on": 0, "their_mean_span": "0.09 eV, or 11% of the shifts' mean size"}, "clean_face's_top_atoms'_binding_energies_in_r²SCAN_eV": ["Al bonded to 3 O, 0.0 Å deep: 79.04", "O bonded to 3 Al, 0.1 Å deep: 535.48", "Al bonded to 6 O, 1.0 Å deep: 78.19", "Al bonded to 6 O, 1.3 Å deep: 78.65"], "structure": {"about": "In Å, with z along the outward normal. The atoms with lines are numbered, and the rest of the species and the slab's nearest atoms follow.", "cell_ang": [[12.576, 0.0, 0.0], [-6.288, 10.891, 0.0], [0.0, 0.0, 21.0]], "atoms": ["Si1 0.00 0.00 0.00", "I2 2.31 0.70 1.04", "I3 -1.80 -0.46 1.65", "O4 -0.24 -0.44 -1.62", "Al5 3.65 1.00 -1.52", "Al6 0.17 -2.20 -1.43", "H -0.39 1.49 -0.03", "H 0.49 -1.55 0.20", "O 1.70 -2.67 -1.98", "O -1.14 -3.15 -1.91", "O 3.44 2.64 -1.96", "O 5.22 0.45 -1.92", "O 2.38 -0.03 -2.05", "Al -0.74 2.54 -1.63", "Al -1.69 -0.01 -2.83", "Al 1.13 0.57 -3.28", "O 0.81 1.95 -2.06", "O -2.05 1.51 -1.97", "O -2.79 -1.11 -1.94", "O -1.34 -1.45 -4.02", "O -0.53 0.92 -4.08", "Al -0.76 -4.68 -2.80", "O 0.76 -5.09 -1.92", "Al 1.95 3.11 -2.83", "Al 2.81 -1.57 -2.84", "O 1.41 -1.08 -4.11", "Al 6.38 1.53 -2.78", "O 2.25 1.68 -4.17", "O 3.94 -0.61 -4.12", "O 0.35 -3.73 -4.10", "O 4.32 -1.98 -1.94", "O 5.05 2.03 -4.10"]}, "run_times": ["the ground state of a slab in VASP, in PBEsol and then r²SCAN and then HSE06, with its answer to a field (145 atoms): 1,603 s on 16 vCPUs (AMD EPYC).", "a core hole of a slab in VASP, in PBEsol and then r²SCAN and then HSE06, 6 runs (145 atoms): 610 to 1,454 s each on 16 vCPUs (AMD EPYC, Intel Xeon)."]}